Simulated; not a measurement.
{"formula": "La2MgIr3Ge4", "space_group": "P-4m2", "property": "Bader charges", "method": {"name": "r²SCAN, with Bader's analysis of the density", "program": "our DFT code", "known_error": "In our tests on over 100 crystals, our DFT code's and VASP's mean charges of an element differed by 0.01 e in the median, and by about 0.3 e at most, in perchlorates, where our DFT code's match a calculation with all the electrons."}, "notes": ["Sites are numbered by element in the order of the structure's list, and are given only where an element's atoms differ by 0.05 e or more.", "A Bader charge is not an oxidation state: in a salt it's usually smaller, and in an alloy it also counts how the atoms share the space.", "Our own script averages the atoms' charges, and gives any maximum of the density on a bond between two like atoms of a non-metal or metalloid to those atoms.", "Electrons between the atoms, as in an electride, count as an atom's unless the density has a maximum there.", "The values leave out spin–orbit coupling."], "structure": {"cell": {"a": 4.324, "c": 10.406}, "sites": [["La", "2g", 0, 0.5, 0.2625], ["Mg", "1a", 0, 0, 0], ["Ir", "1b", 0.5, 0.5, 0], ["Ir", "2g", 0, 0.5, 0.6198], ["Ge", "1c", 0.5, 0.5, 0.5], ["Ge", "1d", 0, 0, 0.5], ["Ge", "2g", 0, 0.5, 0.8566]], "relaxed_in": "r²SCAN", "starting_structure": "a calculated one from the Alexandria database"}, "values": {"mean_charges_e": {"La": 1.59, "Mg": 1.57, "Ir": -1.33, "Ge": -0.19}, "charges_of_unlike_sites_e": {"Ir1": -1.4, "Ir2": -1.29, "Ge1": 0.27, "Ge2": 0.29, "Ge3": -0.66}, "mean_basin_volumes_Å3": {"La": 21.1, "Mg": 6.0, "Ir": 24.4, "Ge": 18.3}}, "ground_state": {"method": "r²SCAN", "program": "our DFT code", "energy_above_hull_meV_per_atom": 44, "magnetic_order": "none"}, "run_times": {"this_property": ["Our DFT code, r²SCAN single point with Bader charges (10 atoms, 432 k-points): 41 s on 4 vCPUs (AMD EPYC)."]}}